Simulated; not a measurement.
{"formula": "SrRuF6", "space_group": "P-1", "property": "refractive index and optical absorption", "method": {"name": "r²SCAN by independent particles, moved to HSE06's gap, without excitons, local fields, phonons or spin–orbit coupling", "program": "dft", "known_error": "We have no test on magnets, and in our tests on 54 other crystals with direct gaps over 1.2 eV, it missed the refractive index measured below the gap by 3% on average."}, "notes": ["The onsets share the error of HSE06's gap. In our one test on a magnet of a 4d or 5d metal HSE06's gap was about 2 eV wider than the measured one, and in 44 magnetic insulators of 3d metals it missed by 0.7 eV on average.", "Coordinates of k are in the reciprocal axes of the conventional cell.", "The remaining notes are on the crystal's structure and ground state.", "r²SCAN can choose the wrong magnetic order, or give one to a crystal that really has none."], "caution": "Some of these results are doubtful; see the notes after them.", "structure": {"cell": {"a": 4.637, "b": 4.672, "c": 4.894, "alpha": 97.51, "beta": 97.85, "gamma": 98.33}, "sites": [["Sr", "1a", 0, 0, 0], ["Ru", "1h", 0.5, 0.5, 0.5], ["F", "2i", 0.1634, 0.2628, 0.573], ["F", "2i", 0.2541, 0.5612, 0.1649], ["F", "2i", 0.4369, 0.8401, 0.7456]], "relaxed_in": "r²SCAN", "starting_structure": "a calculated one from the Open Quantum Materials Database"}, "values": {"refractive_index_at_long_wavelengths": 1.67, "electronic_permittivity": 2.78, "refractive_index_at_589_nm": 1.7, "refractive_index_at_589_nm_by_polarisation": {"at 38° from b": 1.66, "at 20° from c": 1.7, "at 55° from a": 1.73}, "birefringence_at_long_wavelengths": 0.074, "birefringence_at_589_nm": 0.078, "abbe_number": null, "onset_of_direct_absorption_at_1_per_μm_eV": 2.58, "onset_above_band_gap_eV": 0.14, "onset_of_direct_absorption_at_10_per_μm_eV": 5.89, "direct_absorption_at_589_nm_per_μm": 0, "efficiency_of_an_ideal_solar_cell_0.5_μm_thick_by_direct_absorption_percent": 4.4}, "ground_state": {"method": "r²SCAN", "program": "dft", "energy_above_hull_meV_per_atom": 0, "magnetic_order": "ferromagnetic", "kind_of_order_is_decided_in_this_method": false}, "notes_on_the_results": {"notes": ["Every transition is moved up by 1.87 eV, which makes the least direct gap 2.54 eV, as in HSE06. The band gap in HSE06 is 2.44 eV, and without phonons nothing is absorbed between the two.", "The transition across r²SCAN's least direct gap, at the zone-boundary point k = (0.5, −0.5, 0), is forbidden or nearly so: its Kane energy 2|p|²/m is under 0.01 eV. No transition at that point up to 3.0 eV higher has a mean Kane energy of 1 eV.", "Some polarisation reaches 1 per μm at 2.56 eV, and at 2.70 eV all of them do, a spread of 0.14 eV. The first polarisation lies at 3° from c and the last nearly perpendicular to the bc plane, 88° apart.", "Up to 10 eV, the mean ε₂, smoothed by 0.1 eV, has peaks of 0.29 at 2.7 eV, 1.8 at 6.1 eV, 2.0 at 6.8 eV and 3.7 at 9.3 eV.", "The mean index rises by 0.0778 from 656 to 486 nm, for an Abbe number of 9.0, which doesn't count, since the crystal absorbs at or near those wavelengths.", "Sunlight (AM1.5G) offers 6.9 mA/cm² above the band gap of 2.44 eV, of which a film 500 nm thick on a mirror, with no reflection at its front, absorbs 2.2 by direct transitions. With only the radiative loss of a perfect absorber with that gap, a film's efficiency would be 4.4%. That is as uncertain as the absorption near the edge.", "The shift exceeds the gap that it corrects, so the strength of the absorption near the edge is uncertain. Where that absorption is strong, the index is uncertain too, even at long wavelengths. In a magnet one shift for all transitions is crude, and those within an ion's own shell, which colour many such crystals, are missing.", "The remaining notes are on the crystal's structure and ground state.", "The crystal's relaxation began in space group R-3 with 8 atoms in the primitive cell, and didn't keep that symmetry.", "The magnetic order is undecided, since the lowest states are too close to rank with confidence.", "Without a U, the gap in r²SCAN of a compound with moments on an open d shell can be several times too narrow.", "The ground state leaves out spin–orbit coupling, which is strong on Ru, and can change or remove the moments, and with them the order and any gap."]}, "run_times": {"this_property": ["HSE06 single point with band energies (8 atoms, 75 k-points, bands at 7 k-points, spin-polarised): 23 s on 16 vCPUs (AMD EPYC).", "r²SCAN single point with independent-particle optics (8 atoms, 420 k-points, 210-point k-mesh for the optics, 69 bands, k·p interpolation between the k-points, spin-polarised): 42 s on 16 vCPUs (AMD EPYC).", "r²SCAN single point with independent-particle optics (8 atoms, 420 k-points, 1 k-point for the optics, 21 empty bands, spin-polarised): 37 s on 16 vCPUs (AMD EPYC).", "Together these used 27 vCPU-minutes."]}}